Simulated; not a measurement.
{"formula": "NiCu8Au2", "space_group": "C2/m", "property": "Bader charges", "method": {"name": "r²SCAN, with Bader's analysis of the density", "program": "our DFT code", "known_error": "In our tests on over 100 crystals, our DFT code's and VASP's mean charges of an element differed by 0.01 e in the median, and by about 0.3 e at most, in perchlorates, where our DFT code's match a calculation with all the electrons."}, "notes": ["Sites are numbered by element in the order of the structure's list, and are given only where an element's atoms differ by 0.05 e or more.", "A Bader charge is not an oxidation state: in a salt it's usually smaller, and in an alloy it also counts how the atoms share the space.", "Our own script averages the atoms' charges, and gives any maximum of the density on a bond between two like atoms of a non-metal or metalloid to those atoms.", "Electrons between the atoms, as in an electride, count as an atom's unless the density has a maximum there.", "The values leave out spin–orbit coupling."], "values": {"mean_charges_e": {"Ni": -0.08, "Cu": 0.13, "Au": -0.47}, "charges_of_unlike_sites_e": {"Cu1": 0.14, "Cu2": 0.17, "Cu3": 0.14, "Cu4": 0.06}, "mean_basin_volumes_Å3": {"Ni": 11.8, "Cu": 11.3, "Au": 17.8}}, "structure": {"cell": {"a": 13.313, "b": 3.689, "c": 5.851, "beta": 106.28}, "sites": [["Ni", "2a", 0, 0, 0], ["Cu", "4i", 0.0834, 0, 0.4435], ["Cu", "4i", 0.1703, 0, 0.9055], ["Cu", "4i", 0.3712, 0, 0.8335], ["Cu", "4i", 0.4609, 0, 0.2703], ["Au", "4i", 0.276, 0, 0.3486]], "relaxed_in": "r²SCAN", "starting_structure": "a calculated one from the Alexandria database"}, "ground_state": {"method": "r²SCAN", "program": "our DFT code", "energy_above_hull_meV_per_atom": 38, "magnetic_order": "none"}, "run_times": {"this_property": ["Our DFT code, r²SCAN single point with Bader charges (11 atoms, 756 k-points): 27 s on 16 vCPUs (AMD EPYC)."]}}